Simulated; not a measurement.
{"formula": "Sr4BiAsO", "space_group": "I4mm", "property": "phonon spectrum", "method": {"name": "harmonic phonons by finite displacements in r²SCAN+rVV10", "program": "The DFT code for the forces and phonopy 4.13 for the interpolation, with our own scripts for the force constants and sums", "known_error": "In our tests of r²SCAN on insulators without moments, the highest optical frequency at Γ, without any longitudinal shift, was typically 1.3% from the measured one (91 crystals) and the entropy at 298 K 1.2% (62), with nine in ten within about 6 and 4%, but one soft polar mode was 30% too low."}, "notes": ["The force constants are from frozen waves at 4 distinct wavevectors, on a superlattice that is at least 9 Å across.", "The LO–TO splitting is from Born charges and ε∞ found by perturbation theory with r²SCAN.", "The optical frequencies at Γ are without the shift of the longitudinal modes.", "On a superlattice under 10 Å across the displacements may be off by 5% or more, since it has few of the long waves on which they rest.", "The sums over the modes are given whether or not the crystal survives to each temperature, and leave out anharmonicity and thermal expansion.", "An instability between the calculated wavevectors could be missed, as could a weak one to a uniform strain.", "The Debye temperature is that of a Debye spectrum with the same mean frequency, and can lie far from the usual one, which rests on the sound waves.", "The dispersion's lines are in the reciprocal axes of the conventional cell, and run from Γ up to the wave that doubles the primitive cell. A point with * is interpolated, which is least sure for the lowest branches, and can make a real mode imaginary. At ζ = 0 the longitudinal modes have their shift for that direction. On a superlattice under 10 Å across, a low mode with * can be off by half or more, as one was in our test of HfVGe.", "Wavevectors q are in the reciprocal axes of the conventional cell.", "The vibrations are calculated without spin–orbit coupling, which can shift them with such heavy atoms.", "The remaining notes are on the crystal's structure and ground state.", "Without spin–orbit coupling, the gap in r²SCAN+rVV10 of a compound of Pb, Bi or Po can be far wider than the real one, as it is in PbTe and Bi₂Te₃.", "With spin–orbit coupling a gap in r²SCAN+rVV10 is usually too narrow, so it needn't be nearer the real one than the gap without."], "structure": {"cell": {"a": 4.888, "c": 17.271}, "sites": [["Sr", "2a", 0, 0, 0], ["Sr", "2a", 0, 0, 0.3514], ["Sr", "4b", 0, 0.5, 0.1586], ["Bi", "2a", 0, 0, 0.8036], ["As", "2a", 0, 0, 0.5315], ["O", "2a", 0, 0, 0.143]], "relaxed_in": "r²SCAN+rVV10", "starting_structure": "a calculated one, made by putting other elements into a structure from the Materials Project or the Crystallography Open Database and relaxing it with the learned potential PET-OMat"}, "values": {"has_imaginary_modes": false, "highest_frequency_cm-1": 413, "optical_frequencies_at_gamma_cm-1": [63, 63, 73, 73, 87, 95, 96, 96, 106, 106, 107, 149, 161, 161, 170, 289, 320, 320], "highest_longitudinal_frequency_at_gamma_cm-1": 356, "frequencies_at_zone_boundary_cm-1": {"q = (0, 0, 1)": [34, 34, 51, 51, 70, 72, 77, 77, 87, 94, 94, 106, 106, 111, 162, 162, 165, 176, 320, 320, 321], "q = (1/2, 1/2, 0)": [44, 48, 58, 63, 68, 74, 82, 88, 100, 112, 114, 116, 120, 123, 131, 145, 171, 232, 269, 402, 403], "q = (1/2, 0, 1/2)": [55, 58, 60, 63, 74, 81, 82, 92, 92, 103, 120, 122, 131, 139, 140, 146, 152, 196, 269, 327, 413]}, "dispersion_cm-1": {"(ζ, 0, 0)": {"ζ = 0": [0, 0, 0, 63, 65, 73, 80, 87, 95, 96, 96, 106, 107, 134, 149, 161, 169, 170, 289, 320, 356], "ζ = 1/4*": [39, 39, 56, 64, 65, 82, 82, 91, 91, 93, 106, 110, 115, 141, 149, 154, 162, 183, 278, 323, 386], "ζ = 1/2*": [54, 59, 60, 63, 71, 82, 87, 87, 92, 104, 119, 122, 130, 140, 140, 148, 151, 196, 269, 327, 413], "ζ = 3/4*": [47, 48, 49, 59, 74, 79, 82, 89, 90, 93, 100, 110, 121, 131, 154, 157, 161, 181, 289, 324, 376], "ζ = 1": [34, 34, 51, 51, 70, 72, 77, 77, 87, 94, 94, 106, 106, 111, 162, 162, 165, 176, 320, 320, 321]}, "(ζ, ζ, 0)": {"ζ = 0": [0, 0, 0, 63, 65, 73, 80, 87, 95, 96, 96, 106, 107, 134, 149, 161, 169, 170, 289, 320, 356], "ζ = 1/8*": [26, 28, 47, 65, 67, 72, 85, 88, 93, 95, 104, 107, 110, 137, 149, 158, 165, 178, 283, 331, 365], "ζ = 1/4*": [43, 47, 62, 65, 69, 76, 86, 87, 91, 108, 109, 114, 114, 140, 145, 153, 158, 199, 273, 360, 383], "ζ = 3/8*": [47, 48, 61, 66, 72, 73, 82, 89, 97, 109, 114, 115, 120, 129, 137, 147, 166, 223, 269, 390, 398], "ζ = 1/2": [44, 48, 58, 63, 68, 74, 82, 88, 100, 112, 114, 116, 120, 123, 131, 145, 171, 232, 269, 402, 403]}, "(0, 0, ζ)": {"ζ = 0": [0, 0, 0, 63, 63, 73, 73, 87, 96, 96, 101, 106, 106, 109, 161, 161, 163, 181, 320, 320, 323], "ζ = 1/4*": [11, 11, 19, 61, 61, 74, 74, 87, 95, 95, 100, 106, 106, 108, 161, 161, 164, 180, 320, 320, 323], "ζ = 1/2*": [22, 22, 38, 58, 58, 75, 75, 87, 95, 95, 95, 106, 106, 108, 162, 162, 164, 178, 320, 320, 322], "ζ = 3/4*": [30, 30, 53, 53, 55, 76, 76, 85, 87, 95, 95, 106, 106, 110, 162, 162, 165, 177, 320, 320, 321], "ζ = 1": [34, 34, 51, 51, 70, 72, 77, 77, 87, 94, 94, 106, 106, 111, 162, 162, 165, 176, 320, 320, 321]}}, "density_of_states": {"bin_width_cm-1": 25, "percent_of_modes": [0, 6, 19, 19, 16, 12, 9, 2, 2, 0, 3, 2, 1, 3, 2, 2, 2]}, "mean_frequency_cm-1": 137, "mean_frequency_by_element_cm-1": {"Sr": 112, "Bi": 70, "As": 115, "O": 326}, "debye_temperature_of_the_mean_frequency_K": 263, "widest_gap_cm-1": 37, "branch_groups": [{"branches": 18, "range_cm-1": [0, 232], "kinetic_energy_percent": {"Sr": 66, "Bi": 17, "As": 17}}, {"branches": 3, "range_cm-1": [269, 413], "kinetic_energy_percent": {"O": 94}}], "zero_point_energy_meV_per_atom": 25.5, "vibrational_free_energy_meV_per_atom": {"50 K": 24, "100 K": 18, "200 K": -7, "298 K": -44, "600 K": -201, "1000 K": -468}, "vibrational_entropy_J_per_K_mol_atoms": {"50 K": 6.6, "100 K": 17.0, "200 K": 31.3, "298 K": 40.6, "600 K": 57.5, "1000 K": 70.2}, "isochoric_heat_capacity_J_per_K_mol_atoms": {"50 K": 11.3, "100 K": 18.3, "200 K": 22.5, "298 K": 23.7, "600 K": 24.6, "1000 K": 24.8}, "isochoric_specific_heat_at_298_K_J_per_g_K": 0.255, "mean_on_site_force_constant_N_per_m": {"Sr": 78, "Bi": 67, "As": 63, "O": 105}, "rms_displacement_along_one_axis_at_298_K_Å": {"Sr": 0.112, "Bi": 0.098, "As": 0.102, "O": 0.097}, "rms_displacement_along_one_axis_at_0_K_Å": {"Sr": 0.046, "Bi": 0.036, "As": 0.046, "O": 0.061}, "rms_displacement_by_axis_at_298_K_Å": {"Sr": {"c": 0.111, "perpendicular to c": 0.112}, "Bi": {"c": 0.088, "perpendicular to c": 0.102}, "As": {"c": 0.092, "perpendicular to c": 0.106}, "O": {"c": 0.117, "perpendicular to c": 0.085}}}, "ground_state": {"method": "r²SCAN+rVV10", "program": "dft", "energy_above_hull_meV_per_atom": 0, "magnetic_order": "none"}, "notes_on_the_results": {"notes": ["The zone's boundary is listed only where a wave doubles the cell. The softest mode there has 45% of its kinetic energy on Bi, 42% on Sr and 10% on As, and moves the atoms mostly perpendicular to c."]}, "run_times": {"this_property": ["r²SCAN+rVV10 single point (7 atoms, 200 k-points): 13 s on 4 vCPUs (AMD EPYC).", "r²SCAN+rVV10 single point, 39 runs: from 11 s (7 atoms, 200 k-points) to 26 s (14 atoms, 100 k-points) on 16 vCPUs (AMD EPYC), summing to 13 min.", "r²SCAN DFPT permittivity and Born charges with their ground state (7 atoms, 147 k-points, 1,176-point k-mesh for the density and further k-points of its own for the field's response): 57 s on 16 vCPUs (AMD EPYC).", "phonopy, phonon spectrum and thermal properties from given force constants (7 atoms): 3 s on 4 vCPUs (AMD EPYC).", "phonopy, phonon density of states from given force constants (7 atoms): 2 s on 4 vCPUs (AMD EPYC).", "phonopy, phonon dispersion from given force constants (7 atoms): 2 s on 4 vCPUs (AMD EPYC).", "Together these used 3.6 vCPU-hours."]}}